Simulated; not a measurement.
{"formula": "RbCeCl5", "space_group": "C2/c", "property": "spin–orbit splittings at the band edges", "method": {"name": "r²SCAN with spin–orbit coupling", "program": "dft", "known_error": "In our tests on 11 semiconductors with no atom heavier than tellurium, r²SCAN's split-off energies were typically 5% under the measured ones (in Carrier and Wei, arXiv:cond-mat/0403409), while its gaps are usually too narrow, and its spin splittings have had only one test against measurement (Sakano et al., arXiv:1205.3005)."}, "notes": ["The bands, and so the gap, were made self-consistent with spin–orbit coupling, with no atom moved.", "The crystal has an inversion, which with time reversal keeps every level twofold, so no band's spins are split.", "Coordinates of k are in the reciprocal axes of the conventional cell.", "The remaining notes are on the crystal's structure and ground state.", "The gap of a halide in r²SCAN+rVV10 is typically 25 to 35% too narrow, by our tests."], "caution": "The crystal's structure or ground state is in some doubt; see the notes after the results.", "values": {"r²SCAN_gap_without_the_coupling_eV": 1.69, "r²SCAN_gap_with_the_coupling_eV": 1.59, "valence_top_at": "near k = (0.54, 0.37, −0.17)", "conduction_bottom_at": "zone-boundary point k = (1, 0, 0)", "valence_spin_splitting_meV": 0, "valence_spin_splitting_coefficient_α_eV_Å": 0, "conduction_spin_splitting_meV": 0, "conduction_spin_splitting_coefficient_α_eV_Å": 0}, "structure": {"cell": {"a": 11.637, "b": 7.299, "c": 11.083, "beta": 114.5}, "sites": [["Rb", "4e", 0, 0.5049, 0.25], ["Ce", "4a", 0, 0, 0], ["Cl", "4e", 0, 0.0311, 0.25], ["Cl", "8f", 0.1222, 0.3062, 1.0439], ["Cl", "8f", 0.2013, 0.1872, 0.6181]], "relaxed_in": "r²SCAN+rVV10", "starting_structure": "a calculated one from the Alexandria database"}, "ground_state": {"method": "r²SCAN+rVV10", "program": "dft", "energy_above_hull_meV_per_atom": 54, "magnetic_order": "none"}, "notes_on_the_results": {"notes": ["Without the coupling, neither edge is a threefold level that lies clear of the other bands, so no split-off energy is given.", "The remaining notes are on the crystal's structure and ground state.", "The crystal's relaxation moved far from the starting structure."]}, "run_times": {"this_property": ["r²SCAN single point (14 atoms, 24 k-points): 48 s on 4 vCPUs (Intel Xeon Platinum 8488C).", "r²SCAN single point (14 atoms, 96 k-points): 14 s on 16 vCPUs (AMD EPYC).", "r²SCAN single point with band energies, 3 runs (14 atoms, 24 k-points): from 22 s (bands at 21 k-points) to 35 s (bands at 79 k-points) on 4 vCPUs, summing to 90 s.", "r²SCAN+SOC single point with band energies (14 atoms, 24 k-points, with a search for the band edges over many further k-points): 14 s on 16 vCPUs (AMD EPYC).", "Together these used 17 vCPU-minutes."]}}